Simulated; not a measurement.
{"formula": "ZrRhAl", "space_group": "Pnma", "property": "optical response and colour of a metal", "method": {"name": "r²SCAN", "program": "dft", "known_error": "In our tests on 21 metals, its reflectance near 633 nm missed the measured one by 4 percentage points in the median, but by 19 to 28 in copper, TiN and AuAl₂, and in an earlier test by 38 in VN."}, "notes": ["The spectrum is that of independent particles, without local fields or spin–orbit coupling. The free electrons' damping isn't calculated, but taken as 0.1 eV. The transitions between bands are smeared by 0.1 eV, and their lifetimes, which would smooth peaks and dips, are left out.", "A reflectance is a flat surface's at normal incidence, and the colour is that of its mirror reflection in daylight. They and ε are means over polarisations. The film is free-standing and has that mean ε, and the sunlight is AM1.5G. The sphere is far smaller than the wavelength, and a value for a range is a mean over photon energy.", "The lowest plasmon is taken as the first energy at which ε₁ rises through zero with an ε₂ under 2, or under 5 if that zero is sharp. The strongest peak of energy loss can lie far higher. Over 8 eV ε₁ often grazes zero, so the plasmon can be many eV wide, and another zero could have counted. Its energy hasn't been tested against measurement."], "values": {"unscreened_plasma_energy_of_free_electrons_eV": 3.45, "least_unscreened_plasma_energy_over_polarisations_eV": 2.72, "polarisation_of_plasmon_and_onset": "along b", "lowest_plasmon_eV": 16.13, "interband_onset_eV": null, "reflectance_percent": {"450 nm": 51, "550 nm": 53, "633 nm": 55, "650 nm": 55}, "permittivity_at_633_nm": {"ε1": 1.5, "ε2": 22}, "interband_ε2": {"0.5 eV": 42, "0.75 eV": 45, "1 eV": 45, "1.25 eV": 33, "1.5 eV": 27, "2 eV": 22, "3 eV": 17, "5 eV": 8.9}, "colour_CIELAB": {"L*": 78, "a*": 2, "b*": 2, "C*": 3}, "sunlight_absorbed_by_an_opaque_piece_percent": 42, "daylight_through_a_10_nm_film_percent": 22, "width_of_hyperbolic_range_eV": 0.0, "absorption_of_a_small_sphere_in_water_um2_per_um3": {"400 to 700 nm": 13, "700 to 1350 nm": 4.8}, "mean_interband_ε2_from_800_to_2500_nm": 39}, "structure": {"cell": {"a": 6.401, "b": 4.299, "c": 7.491}, "sites": [["Zr", "4c", 0.0257, 0.25, 0.1812], ["Rh", "4c", 0.2483, 0.25, 0.8925], ["Al", "4c", 0.1419, 0.25, 0.5643]], "relaxed_in": "r²SCAN", "starting_structure": "a calculated one from the Open Quantum Materials Database"}, "ground_state": {"method": "r²SCAN", "program": "dft", "energy_above_hull_meV_per_atom": 0, "magnetic_order": "none"}, "notes_on_the_results": {"notes": ["The free electrons' plasma energy is 3.45 eV (3.6 along a, 3.9 along b and 2.7 along c). The plasmon is given for light polarised along b, where the crystal conducts best. That polarisation's ε₁ first rises through zero at 1.57 eV, but with an ε₂ of 17 that is too damped to count as a plasmon. The lowest zero that is sharp, or has little loss, is the plasmon at 16.13 eV.", "For light polarised along b, the ε₂ of the transitions between bands is already over 1 at 0.3 eV, the lowest energy that is looked at, so no onset is given. A clear window, in which it stays under 1 just above the plasmon, is looked for only where the plasmon lies under 5 eV.", "At 633 nm, by axis, ε is −8.2 + 22i along a, 3.3 + 16i along b and 9.3 + 27i along c. Depending on the polarisation, it reflects 63% along a, 47% along b and 55% along c, a contrast of 17 points by the unrounded values.", "The absorption of a small sphere of it in water has no strong, clear peak between 0.5 and 5 eV, but rises to 56 μm² per μm³ by 5 eV. The sphere's plasmon needs ε₁ near −3.5 and a small ε₂.", "From 0.45 eV to 2.59 eV, ε₁ is negative for one polarisation and positive for another, and that is the widest of several such stretches. But to count as hyperbolic it has to be larger in size than ε₂ in both, and no such range is 0.05 eV wide. Within that stretch it comes nearest at 0.87 eV, where ε is 23 + 65i along a, −21 + 40i along b and 23 + 42i along c."]}, "run_times": {"this_property": ["r²SCAN single point with independent-particle optics (12 atoms, 280 k-points, 102 empty bands, k·p interpolation between the k-points): 40 min on 4 vCPUs (AMD EPYC)."]}}